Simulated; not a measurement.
{"formula": "CaAs", "space_group": "P-62m", "property": "point defect", "of": {"defect": "Ca vacancy", "site": ["Ca", "3g", 0.6496, 0, 0.5]}, "method": {"name": "r²SCAN+rVV10 supercell at one k-point, searched from several starting structures in PBEsol, corrected for its size, and set against HSE06's band edges", "program": "VASP 6.6.1, with our DFT code for the band edges and the permittivity, and pydefect 0.10.1 for the correction", "known_error": "This sort of defect wasn't checked systematically, but donors' levels deeper than 0.1 eV were 0.4 eV from measured ones on average, and anion vacancies' 0.6 eV; formation energies were 0.5 eV off for Schottky and Frenkel pairs, nearly all in halides, and a like calculation of neutral oxygen vacancies was 0.8 eV off; those tests had no host whose gap r²SCAN closes."}, "notes": ["Two or more of the vacancy's holes can bond the anions around it in many ways, and the search began from few of those. In our tests on cations' vacancies a wider one lowered some states by over 1 eV, and changed the stable charges of 25 of 38, mostly by adding a positive one low in the gap. So at the charges that hold that many holes the energy may be too high, and a stable charge or a level may be missing or wrong."], "caution": "Some of these results are doubtful; see the notes after them.", "values": {"host_band_gap_eV": 0.39, "stable_charges": [0, -1], "further_charges_may_be_stable": true, "transition_levels": [{"charges": "0/-1", "above_valence_band_eV": null, "below_conduction_band_eV": null}], "formation_energy_with_fermi_level_at_valence_band_top_eV": {"0": null, "-1": 1.81, "-2": 2.27}, "formation_energy_with_fermi_level_in_mid_gap_eV": 1.62, "growth_for_these_energies": {"favours_the_defect": "most", "chemical_potentials_from_elements_at_0_K_eV": {"Ca": -2.5}, "in_equilibrium_with": ["solid Ca₂As₃ from the Materials Project"]}, "opposite_growth": {"chemical_potentials_from_elements_at_0_K_eV": {"Ca": -1.96}, "in_equilibrium_with": ["solid Ca₅As₄ (structure by analogy)"], "adds_to_formation_energy_eV": 0.54}, "unpaired_electrons": {"-1": 1}}, "structure": {"cell": {"a": 7.831, "c": 5.884}, "sites": [["Ca", "3f", 0.3156, 0, 0], ["Ca", "3g", 0.6496, 0, 0.5], ["As", "2e", 0, 0, 0.2879], ["As", "4h", "1/3", "2/3", 0.2171]], "relaxed_in": "r²SCAN+rVV10", "starting_structure": "a measured one from the Crystallography Open Database"}, "ground_state": {"method": "r²SCAN+rVV10", "program": "our DFT code", "energy_above_hull_meV_per_atom": 0, "magnetic_order": "none"}, "notes_on_the_results": {"notes": ["Charges from +2 to −2 were calculated, in a supercell of 48 atoms whose images lie 9.8 Å apart. There, at one mean-value k-point, away from Γ, VASP relaxed eleven defect structures with PBEsol, and then, with r²SCAN+rVV10, the best at each charge that the defect held. A relaxation stops, often at its first step in the second functional, once it is predicted to gain under 4 meV more in the first or 8 meV in the second, and that gain is counted. One that runs out of steps may have up to 50 meV left. The size correction (after Kumagai and Oba) uses a static permittivity of 9.9 to 18.8 by axis. That permittivity may not be converged. Of two sites it is on the one that is lowest at a charge of 0, by 0.04 eV in PBEsol. Its other charges were started only there, and on another site its levels may differ.", "Aligned by the mean electrostatic potential, HSE06's valence-band top lies 0.15 eV below r²SCAN+rVV10's, and its conduction-band bottom 0.18 eV above r²SCAN+rVV10's, whose gap is 0.06 eV with the supercell's settings. Unless it is said below, a deep level stays put while those edges move, so its depth changes by that edge's shift.", "The level (0/−1) isn't given: a further hole may well be held like the one before it, but this method can't show how deeply. It isn't known whether the defect can turn positive.", "At a charge of −1, with one unpaired electron and 47% of the atoms' spin on six As, its 6 nearest As (at first 3.01 to 3.04 Å away) move about 0.1 Å outwards.", "These further numbers aren't settled. By r²SCAN+rVV10's own states, at 0, −1 and −2, (0/−1) lies 0.11 eV inside the valence band. A carrier in a wide orbital is counted from its band edge there, and moves with it from r²SCAN to HSE06. The energy of so spread a hole depends on the cell. At its one k-point, the perfect crystal's highest filled level lies 0.29 eV below the valence-band top.", "These numbers aren't settled, and are only for information. With the Fermi level at the valence-band top, the formation energy came out at 1.77 eV or less at a charge of 0. A bound isn't a run's energy, but that of the next charge with a weakly bound carrier added.", "The remaining notes are on the crystal's structure and ground state.", "Learned potentials relaxed some other structures of this formula and put them higher, and DFT didn't calculate them, so one may still be lower.", "In r²SCAN+rVV10, a gap as narrow as this crystal's is often half the real one, or less."]}, "run_times": {"this_property": ["Our DFT code, r²SCAN single point, 2 runs (12 atoms): 14 s (36 k-points) and 25 s (441 k-points) on 4 vCPUs (AMD EPYC).", "Our DFT code, r²SCAN single point with band energies (12 atoms, 96 k-points, bands at 65 k-points): 18 s on 16 vCPUs (AMD EPYC).", "Our DFT code, r²SCAN single point with band energies, 2 runs (12 atoms, 96 k-points): 14 s (bands at 6 k-points) and 22 s (bands at 12 k-points) on 4 vCPUs (AMD EPYC).", "Our DFT code, HSE06 single point with band energies (12 atoms, 80 k-points, bands at 2 k-points): 1.9 min on 16 vCPUs (Intel Xeon).", "Our DFT code, r²SCAN single point with band energies (12 atoms, 80 k-points, bands at 4 k-points): 22 s on 4 vCPUs (Intel Xeon).", "Our DFT code, r²SCAN DFPT Γ-point phonons, permittivity and Born charges with their ground state (12 atoms, 96 k-points, 1,400-point k-mesh for the density and further k-points of its own for the field's response): 6.0 min on 16 vCPUs (Intel Xeon).", "pydefect, finite-size charge corrections, 10 runs: 1 to 4 s each on 4 vCPUs (AMD EPYC), summing to 19 s.", "Its runs, timed or not, include those on the perfect crystal, and any on an element, but not those behind its hull of competing phases."]}}